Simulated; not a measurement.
{"formula": "NdAl3Br12", "space_group": "P3_121", "property": "band gap", "method": {"name": "HSE06, without phonons or spin–orbit coupling", "program": "our DFT code"}, "notes": ["Real 4f levels can lie within the gap, and absorb light below it.", "The remaining notes are on the crystal's structure and ground state.", "Nd is calculated as trivalent, with its 4f electrons held in the core, so their moment and levels are left out. Its PAW file is pslibrary's, regenerated with an added f projector that was set by agreement with VASP."], "structure": {"cell": {"a": 10.277, "c": 18.317}, "sites": [["Nd", "3a", 0.274, 0, "1/3"], ["Al", "3b", 0.8944, 0, "5/6"], ["Al", "6c", 0.3108, 0.6795, 0.6085], ["Br", "6c", 0.0302, 0.7834, 0.0632], ["Br", "6c", 0.075, 0.8739, 0.4702], ["Br", "6c", 0.0783, 0.5039, 0.5527], ["Br", "6c", 0.1171, 0.417, 0.9796], ["Br", "6c", 0.2123, 0.4971, 0.2024], ["Br", "6c", 0.2366, 0.7009, 0.3778]], "relaxed_in": "r²SCAN+rVV10", "starting_structure": "a calculated one from the Materials Project"}, "values": {"band_gap_eV": 4.64, "gap_type": "direct", "valence_top_at": "K", "conduction_bottom_at": "K", "least_direct_gap_eV": 4.64}, "ground_state": {"method": "r²SCAN+rVV10", "program": "our DFT code", "energy_above_hull_meV_per_atom": 11, "band_gap_eV": 3.84, "magnetic_order_without_4f_moments": "none"}, "notes_on_the_results": {"notes": ["The conduction bands are as low at M, to within 0.01 eV."], "on_the_method": {"known_error": "In our tests on ten ionic halides to which it gave 4 to 6 eV, HSE06 was 1.1 to 2.6 eV narrower than the measured band gap."}}, "run_times": {"this_property": ["Our DFT code, HSE06 single point with band energies (48 atoms, 4 k-points, bands at 4 k-points): 11 min on 32 vCPUs (AMD EPYC)."]}}